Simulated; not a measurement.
{"formula": "TlMoBr5", "space_group": "P-1", "property": "relaxed structure and formation energy", "method": {"name": "r²SCAN+U+rVV10 (U = 2.7 eV on Mo)", "program": "our DFT code", "known_error": "On oxides and halides with a U in our tests, it missed measured formation enthalpies by 0.03 eV per atom and volumes by 2% on average. Its competing phases and elements may have used any of our builds. Put on one zero, their energies agreed within 0.13 meV per atom in nine of ten, but about one magnetic run in fifty ended in another state."}, "notes": ["A learned potential took the relaxation's first steps, and DFT finished it. No distortion of lower symmetry was looked for, except any that an order of spins or orbitals brings, so the crystal may be unstable against one.", "The values with spin–orbit coupling rest on a further run, with no atom moved and the spins started along c. All the others leave it out. In our tests on six compounds, our DFT code and VASP differed by 0.01 eV per atom on average in the coupling's effect on the formation energy.", "The hull is built from a list of measured and predicted phases of these elements, in the same method. Most of those were relaxed by a learned potential and then loosely by DFT, which in a few left the potential's cell as it was.", "The energies of the metals with a U, and of O₂, F₂ and Cl₂, each have a shift that is fitted to measured formation enthalpies.", "A label such as Mo1 counts that element's sites, in the structure's order.", "The formation energy is relative to hcp Tl, Mo's fitted energy and solid Br₂.", "Our list of phases has no other structure of this formula, so none was compared.", "r²SCAN+U+rVV10 can choose the wrong magnetic order, or give one to a crystal that really has none.", "With a U, an order of the d orbitals can distort a crystal far more than it really does."], "caution": "Some of these results are doubtful; see the notes after them.", "structure": {"cell": {"a": 6.954, "b": 7.178, "c": 9.394, "alpha": 78.24, "beta": 70.69, "gamma": 74}, "sites": [["Tl", "2i", 0.1595, 0.5331, 0.7301], ["Mo", "1a", 0, 0, 0], ["Mo", "1f", 0.5, 0, 0.5], ["Br", "2i", 0.1246, 0.038, 0.6996], ["Br", "2i", 0.2531, 0.6754, 0.0234], ["Br", "2i", 0.2585, 0.1738, 0.0152], ["Br", "2i", 0.3369, 0.2998, 0.3517], ["Br", "2i", 0.3841, 0.7829, 0.3784]], "relaxed_in": "r²SCAN+U+rVV10 (U = 2.7 eV on Mo)", "before_relaxation": {"source": "a calculated one from the Alexandria database", "space_group": "C2/c", "cell": {"a": 14.98, "b": 7.786, "c": 9.925, "beta": 110.62}, "sites": [["Tl", "4e", 0, 0.4454, 0.25], ["Mo", "4a", 0, 0, 0], ["Br", "4e", 0, 0.8872, 0.25], ["Br", "8f", 0.1266, 0.2236, 0.5198], ["Br", "8f", 0.1284, 0.2205, 0.1163]]}}, "values": {"formation_energy_eV_per_atom": -0.728, "energy_above_hull_meV_per_atom": 90, "band_gap_eV": 0.37, "gap_is_direct": false, "least_direct_gap_eV": 0.46, "density_g_per_cm3": 5.51, "volume_Å3_per_atom": 30.16, "magnetic_order": "ferromagnetic", "kind_of_order_is_decided_in_this_method": false, "net_moment_μB_per_formula_unit": 2.0, "formation_energy_with_spin_orbit_eV_per_atom": -0.7, "band_gap_with_spin_orbit_eV": 0.34, "dimensions_of_bonding": 3, "is_polar": false, "nearest_neighbours_Å": {"Mo–Br": 2.51, "Tl–Br": 3.33}, "neighbours": {"Tl": "11 Br at 3.33 to 3.92 Å", "Mo1 and Mo2": "6 Br at 2.51 to 2.64 Å [MoBr₆ octahedron, angles 85 to 95°]", "Br1": "2 Mo at 2.64 Å (132° apart) and 2 Tl at 3.52 and 3.70 Å", "Br2, Br3 and Br5": "1 Mo at 2.51 to 2.53 Å and 2 Tl at 3.33 to 3.56 Å", "Br4": "1 Mo at 2.52 Å and 3 Tl (1 at 3.61, 1 at 3.80 and 1 at 3.92 Å)"}, "lowest_mixture_of_other_formulas": [{"formula": "MoBr3", "space_group": "R-3", "share_of_atoms": 0.571, "formation_energy_eV_per_atom": -0.895, "structure_is_by_analogy": true}, {"formula": "Tl2Br3", "space_group": "C2/c", "share_of_atoms": 0.238, "formation_energy_eV_per_atom": -0.826, "structure_is_from": "the Materials Project"}, {"formula": "TlBr3", "space_group": "C2/m", "share_of_atoms": 0.191, "formation_energy_eV_per_atom": -0.577, "structure_is_by_analogy": true}], "energy_above_that_mixture_meV_per_atom": 90}, "notes_on_the_results": {"notes": ["The crystal's relaxation began in space group C2/c with 14 atoms in the primitive cell, and didn't keep that symmetry.", "Through its 11 Br, Tl shares faces with 2 Tl and 4 Mo, an edge with 1 Tl, and corners with 4 Tl and 1 Mo. Through its 6 Br, Mo1 shares faces with 4 Tl, and corners with 2 Mo (Mo–Br–Mo 132°). Through its 6 Br, Mo2 shares faces with 4 Tl, and corners with 2 Tl and 2 Mo (Mo–Br–Mo 132°).", "The magnetic order is undecided, since an order that lay near or below parallel spins in rougher runs has no final run on this structure.", "Occupations of the d shells' natural orbitals, out of 1 for each spin, with U = 2.7 eV on Mo: Mo2, majority 0.99, 0.98, 0.51, 0.44, 0.42 and minority 0.42, 0.35, 0.19, 0.14, 0.13; Mo1, majority 0.99, 0.98, 0.52, 0.43, 0.42 and minority 0.42, 0.35, 0.20, 0.14, 0.13.", "The electrons with a U may settle in several states, and this is the lowest that a search found in this cell. The orbitals with a U have less symmetry than the starting structure, and the atoms were free to follow.", "The band gap is indirect, from a point near k = (0.34, 0.5, −0.1) to Γ. Both edges of the gap belong to the majority spin. The least direct gap within one spin lies at Γ. Here k is in the reciprocal axes of the conventional cell.", "Spin–orbit coupling changes the gap by at most a third, and on average narrows the direct gaps by under a third of the least one, so the bands are taken not to be inverted by it.", "The gap in r²SCAN+U+rVV10 may be too narrow, but a U on Mo or W can also open a gap in a crystal that is really a metal."]}, "run_times": {"relaxation_and_ground_state": ["The learned potential PET-MAD, first guess at the structure, which DFT may not use (14 atoms): 16 s on 4 vCPUs (AMD EPYC).", "Our DFT code, r²SCAN+U+rVV10 single point, 66 runs: from 6 s (14 atoms, 60 k-points, light settings) to 1.7 min (56 atoms, 32 k-points, spin-polarised, light settings) on 16 vCPUs, summing to 29 min.", "Our DFT code, r²SCAN+U+rVV10 single point (14 atoms, 48 k-points, light settings): 21 s on 4 vCPUs (Intel Xeon).", "Our DFT code, r²SCAN+U+rVV10 search for the lowest filling of the orbitals, 2 runs (14 atoms, spin-polarised, light settings): 6.9 min (8 k-points) and 7.2 min (9 k-points) on 4 vCPUs (Intel Xeon).", "Our DFT code, r²SCAN+U+rVV10 search for the lowest filling of the orbitals (56 atoms, 6 k-points, spin-polarised, light settings): 1.9 min on 16 vCPUs (Intel Xeon).", "Our DFT code, r²SCAN+U+rVV10 relaxation, 16 runs (spin-polarised): from 19 s (14 atoms, 108 k-points, 2 steps) to 18 min (56 atoms, 48 k-points, 17 steps) on 16 vCPUs, summing to 44 min.", "Our DFT code, r²SCAN+U+rVV10 single point with band energies, 4 runs (14 atoms, spin-polarised): from 22 s (32 k-points, bands at 17 k-points) to 65 s (108 k-points, bands at 22 k-points) on 16 vCPUs, summing to 2.9 min.", "Our DFT code, r²SCAN+U+rVV10+SOC single point with band energies, 2 runs (14 atoms, 32 k-points): 57 s (with a search for the band edges over many further k-points) and 59 s (bands at 17 k-points) on 16 vCPUs (Intel Xeon).", "Together these used 22 vCPU-hours."]}}